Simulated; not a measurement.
{"formula": "CeCdBr6", "space_group": "C2/m", "property": "orbital make-up of the electronic states", "method": {"name": "r²SCAN+rVV10, with Löwdin's projections of the states", "program": "our DFT code", "known_error": "In our tests on 61 crystals, our DFT code and VASP agreed within 0.05 eV on a centre and 1 point on a share nine times in ten, but another choice of orbitals often changes a share by 10 to 60% of itself, and typically moves a centre by 0.1 eV, or by 0.3 for an early metal's d and 0.7 for a metal's p."}, "notes": ["Our DFT code projects the states on free atoms' orbitals, made orthogonal by Löwdin's method, and our own script averages over energy, so counts and shares are approximate.", "A shell's centre is the mean energy of the middle 80% of its filled states, over all its element's atoms, and its marks are the means around their 10% and 90% points. Its count includes its share of the bonds, so a formally empty shell has one too.", "In our tests against measurement (in arXiv:1505.05245 and arXiv:2007.11150), r²SCAN put the d states of Zn and Cd 1.6 to 3.2 eV too high.", "The shares of the highest filled and the lowest empty state are means over any states that are degenerate with them. Those within 0.3 eV can differ, since a flatter band nearby can outweigh that state.", "Most metals' empty p shells aren't projected on, so their neighbours' counts and shares take in part of that weight.", "The d shell of Ce is wide enough to take in part of the neighbours' states, so its weight in the filled states can be too high.", "These states are calculated without spin–orbit coupling, which would split Br 4p and Ce 4f.", "The remaining notes are on the crystal's structure and ground state.", "r²SCAN leaves the 4f electron of trivalent Ce at the Fermi level, which can make an insulator a metal. A partly filled 4f shell has several states in r²SCAN, and a calculation can end in one that is up to 0.1 eV per atom above the lowest.", "The gap of a halide in r²SCAN+rVV10 is typically 25 to 35% too narrow, by our tests."], "caution": "The crystal's structure or ground state is in some doubt; see the notes after the results.", "values": {"filled_shells": {"Ce 5d": {"electrons_per_atom": 2.0, "centre_eV": null, "lower_mark_eV": null, "upper_mark_eV": -1.0}, "Ce 4f": {"electrons_per_atom": 1.0, "centre_eV": -0.76, "lower_mark_eV": -1.5, "upper_mark_eV": -0.3}, "Cd 4d": {"electrons_per_atom": 10.0, "centre_eV": -7.22, "lower_mark_eV": -7.3, "upper_mark_eV": -7.2}, "Br 4p": {"electrons_per_atom": 5.3, "centre_eV": -1.28, "lower_mark_eV": -2.7, "upper_mark_eV": -0.3}}, "shares_within_0.3_eV_of_the_valence_band_top_percent": {"Br 4p": 96, "Ce 4f": 2, "Cd 4d": 1, "Ce 5d": 1}, "shares_within_0.3_eV_of_the_conduction_band_bottom_percent": {"Ce 4f": 96, "Br 4p": 4}, "shares_of_the_highest_filled_state_percent": {"Br 4p": 99}, "shares_of_the_lowest_empty_state_percent": {"Ce 4f": 100}}, "structure": {"cell": {"a": 6.841, "b": 11.695, "c": 6.841, "beta": 109.22}, "sites": [["Ce", "2a", 0, 0, 0], ["Cd", "2d", 0, 0.5, 0.5], ["Br", "4i", 0.2467, 0, 0.7537], ["Br", "8j", 0.245, 0.3335, 0.7449]], "relaxed_in": "r²SCAN+rVV10", "starting_structure": "a calculated one from the Alexandria database"}, "ground_state": {"method": "r²SCAN+rVV10", "program": "our DFT code", "energy_above_hull_meV_per_atom": 49, "magnetic_order": "none"}, "notes_on_the_results": {"notes": ["Part of Ce 5d lies far down, among the s bands, which pull its lower mark down to −13.6 eV, and can pull its centre too, which comes out at −3.29 eV, so neither is given as a value.", "Energies are from the valence-band top, and states are counted down to −12 eV, or −17 for Ce 5d, Cd 4d and Br 4p. A shell may have gaps between its marks, so its centre is a mean and needn't be a level. Weight in a distant band can pull a mark far out, and the centre too.", "The remaining notes are on the crystal's structure and ground state.", "Its Ce comes out tetravalent, with no moment, which is doubtful in a compound without N, O, F or Cl: in our tests Ce was trivalent in all 30 such compounds that had a gap and a measured structure, though most of their formulas ask for that. So the real crystal, if it exists, may have moments on Ce, and then a narrower gap or none, whatever the method's usual error."]}, "run_times": {"this_property": ["Our DFT code, r²SCAN+rVV10 single point with density of states (8 atoms, 100 k-points, 900-point k-mesh for the density of states): 50 s on 16 vCPUs (Intel Xeon)."]}}